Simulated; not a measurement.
{"formula": "Ta2MnFe3", "space_group": "R-3m", "property": "optical response and colour of a metal", "method": {"name": "r²SCAN", "program": "dft", "known_error": "In our tests on 21 metals, its reflectance near 633 nm missed the measured one by 4 percentage points in the median, but by 19 to 28 in copper, TiN and AuAl₂, and in an earlier test by 38 in VN."}, "notes": ["The spectrum is that of independent particles, without local fields or spin–orbit coupling. The free electrons' damping isn't calculated, but taken as 0.1 eV. The transitions between bands are smeared by 0.1 eV, and their lifetimes, which would smooth peaks and dips, are left out.", "A reflectance is a flat surface's at normal incidence, and the colour is that of its mirror reflection in daylight. They and ε are means over polarisations. The film is free-standing and has that mean ε, and the sunlight is AM1.5G. The sphere is far smaller than the wavelength, and a value for a range is a mean over photon energy.", "These are the figures of the magnetic order that is given, and can change much with that order. The plasma energy and colour can be far off if the moments are false.", "The lowest plasmon is taken as the first energy at which ε₁ rises through zero with an ε₂ under 2, or under 5 if that zero is sharp. The strongest peak of energy loss can lie far higher. Over 8 eV ε₁ often grazes zero, so the plasmon can be many eV wide, and another zero could have counted. Its energy hasn't been tested against measurement.", "The remaining notes are on the crystal's structure and ground state.", "r²SCAN puts the magnetic metals Cr, Fe and Co too low in energy beside many of their compounds, so one that has been made can seem unstable, most of all where that element is among its competing phases.", "r²SCAN can give a metal moments that are too large, or that the real one lacks, and can choose the wrong order."], "structure": {"cell": {"a": 4.825, "c": 11.995}, "sites": [["Ta", "6c", 0, 0, 0.3754], ["Mn", "3a", 0, 0, 0], ["Fe", "9d", 0.5, 0, 0.5]], "relaxed_in": "r²SCAN", "starting_structure": "a calculated one from the Alexandria database"}, "values": {"unscreened_plasma_energy_of_free_electrons_eV": 3.56, "polarisation_of_plasmon_and_onset": "none, as they are those of the mean ε", "lowest_plasmon_eV": 20.57, "interband_onset_eV": null, "reflectance_percent": {"450 nm": 57, "550 nm": 62, "633 nm": 61, "650 nm": 62}, "permittivity_at_633_nm": {"ε1": 1.7, "ε2": 35}, "interband_ε2": {"0.5 eV": 41, "0.75 eV": 37, "1 eV": 44, "1.25 eV": 40, "1.5 eV": 38, "2 eV": 34, "3 eV": 17, "5 eV": 10}, "colour_CIELAB": {"L*": 82, "a*": -1, "b*": 4, "C*": 4}, "sunlight_absorbed_by_an_opaque_piece_percent": 39, "daylight_through_a_10_nm_film_percent": 14, "width_of_hyperbolic_range_eV": 0.0, "absorption_of_a_small_sphere_in_water_um2_per_um3": {"400 to 700 nm": 11, "700 to 1350 nm": 3.2}, "mean_interband_ε2_from_800_to_2500_nm": 40}, "ground_state": {"method": "r²SCAN", "program": "dft", "energy_above_hull_meV_per_atom": 18, "magnetic_order": "ferromagnetic"}, "notes_on_the_results": {"notes": ["The free electrons' plasma energy is 3.56 eV (3.6 across c and 3.5 along c). The mean ε₁ first rises through zero at 0.59 eV, but with an ε₂ of 42 that is too damped to count as a plasmon. The lowest zero that is sharp, or has little loss, is the plasmon at 20.57 eV.", "Up to 8 eV, the mean ε₂ of the transitions between bands has a local peak of 44 at 1.0 eV. It is already over 1 at 0.3 eV, the lowest energy that is looked at, so no onset is given. A clear window, in which it stays under 1 just above the plasmon, is looked for only where the plasmon lies under 5 eV.", "At 633 nm, by axis, ε is 3.2 + 34i across c and −1.2 + 35i along c. Depending on the polarisation, it reflects 61% across c and 63% along c, a contrast of 2 points.", "The absorption of a small sphere of it in water has no strong, clear peak between 0.5 and 5 eV, but rises to 52 μm² per μm³ by 5 eV. The sphere's plasmon needs ε₁ near −3.5 and a small ε₂.", "From 3.48 eV to 3.78 eV, ε₁ is negative for one polarisation and positive for another, and that is the widest of several such stretches. But to count as hyperbolic it has to be larger in size than ε₂ in both, and no such range is 0.05 eV wide. Within that stretch it comes nearest at 3.68 eV, where ε is −0.68 + 17i across c and 1.0 + 16i along c."]}, "run_times": {"this_property": ["r²SCAN single point with independent-particle optics (6 atoms, 10×10×10 k-mesh, 106 bands, k·p interpolation between the k-points, spin-polarised): 1.8 min on 4 vCPUs (AMD EPYC)."]}}